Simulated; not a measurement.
{"material": "amorphous SiO₂/largely crystalline HfO₂ with an oxide layer of 50% Ca and 50% Nb, at 3.6×10¹⁴ cations/cm²", "family": "thinner and thicker dipole layers between amorphous silica and largely crystalline hafnia", "design": {"dopant": "Ca", "codopant": "Nb", "share": 50, "cations": 4}, "added_cations_1e14_per_cm2": {"Ca": 1.81, "Nb": 1.81}, "method": "Learned potentials made this structure. NEP89 quenched the two films, and PET-MAD relaxed them, and then, with every mass set to 25 u, melted the middle of the stack at 5000 K, held it at 3200 K for 4.5 ps, cooled it to 1400 K in 9 ps and then to 100 K, and relaxed it. r²SCAN at 500 eV (PAW, Γ point, dipole correction) then relaxed it for up to 12 steps, towards 0.12 eV/Å. Atoms tagged 0 stayed where the potentials put them, and those tagged 2 moved as one body. The undoped stacks' and crystalline oxides' values were calculated beforehand in the DFT code, with the same PAW files. A threshold shift is the vacuum step of a blank, which is the same stack with a layer of HfO₂, less this stack's. The blank's layer has as many cations as this one. What HSE06 adds to the blank is taken from a blank with eight. No cell was tested for whether bonds still join the silica to the hafnia.", "check_against_measurements": "At this dose the method failed its check. With La, Al and Y, mean shifts from the blank were 0.165 V off, where predicting no shift gives 0.166, though the three came out in the measured order. From the stack with no layer, which wasn't the check's zero, they were 0.05 V off. The measured values were interpolated or scaled from other doses, and the other elements and quantities are unchecked at this one. No measured shift was compared for Ca. No measured shift was compared for Nb.", "limits": "There is no silicon channel, gate metal or fixed charge, and the layer was put at the interface by hand. The potentials have no explicit long-range electrostatics. PET-MAD's energies favour large dipoles more than r²SCAN's do, so it probably exaggerates differences between layers. The slab's free faces can set its gap. The melt's height is fixed by an assumed volume for each oxide, which the added thickness mostly repeats.", "note": "This is one small glass. Its step scatters from glass to glass by 0.6 to 1.2 V, depending on the layer, so only the mean of many is a prediction. A state's shares are as the DFT code divides it among the atoms, and another division would give other shares.", "zero_of_the_shifts": "The blank only adds HfO₂ to HfO₂, which should shift nothing, yet its vacuum step lies 0.21 ± 0.05 V from that of the stack with no layer, for an unknown cause. So the zero of these shifts is unsure by about that much, and those from the blank were mostly more negative than the measured ones.", "threshold_shift_of_all_cells_V": {"mean": -0.224, "standard_error": 0.067, "cells": 128, "mean_from_the_stack_with_no_layer": -0.011}, "r2SCAN": {"vacuum_step_hafnia_less_silica_eV": -0.114, "slab_gap_eV": 3.414, "highest_filled_state_shares": {"O": 0.95, "Si": 0.02, "Hf": 0.03, "Nb": 0.0, "Ca": 0.0}, "lowest_empty_state_shares": {"O": 0.32, "Si": 0.01, "Hf": 0.03, "Nb": 0.63, "Ca": 0.01}, "threshold_shift_V": -2.202, "largest_force_left_eV_per_angstrom": 0.417, "dopants": {"Ca": {"effective_coordination_number": 4.75, "oxygen_bond_angstrom": 2.305, "share_of_its_oxygens_on_Si": 0.5, "share_of_its_oxygens_on_Hf": 0.38}, "Nb": {"effective_coordination_number": 5.32, "oxygen_bond_angstrom": 1.984, "share_of_its_oxygens_on_Si": 0.36, "share_of_its_oxygens_on_Hf": 0.55}}, "Si_O_Si_bridges": 43, "oxygens_on_one_Si": 9, "O_O_bonds": 0}, "structure_from_the_learned_potentials": {"cell_angstrom": [10.5, 10.5, 28.0], "elements": "O O Si O Si O O O O O Si Si O O O O O O O Si O O Si O O O O O Si O O O O Si O Si O Si O O Si O O O Si O O O Si O Si Si Si Si Si O O O O O O O O O Si Si Si Si O Si O Si Hf O O O Hf Hf O O O O O O Hf Hf O O O O O O O O O O O O O O O Hf Hf O O Hf Hf O O Hf Hf O O O Hf O O Hf Hf Hf O Hf O O O O O Hf O O Hf Hf O Hf O O O O Hf Hf O O Hf Hf O Nb O O Ca O Ca O O Nb O", "tags": "00010011011110000011101100110101000001010110010010111111110011111000000011221221212122212111122122222211211112222122112211212112221121111212111211111111111", "positions_angstrom": [[3.497, 2.172, 6.36], [4.709, 10.22, 8.687], [0.591, 2.062, 8.722], [7.379, 2.584, 9.291], [2.102, 1.363, 6.37], [1.678, 7.81, 5.262], [0.771, 1.914, 10.275], [0.076, 5.058, 13.338], [9.574, 1.588, 8.378], [8.655, 0.949, 10.732], [6.154, 3.552, 9.364], [10.348, 5.591, 14.92], [5.484, 3.883, 10.756], [1.025, 2.388, 5.704], [9.637, 4.157, 6.453], [4.038, 8.484, 5.914], [7.383, 0.137, 8.329], [5.687, 0.768, 6.52], [4.582, 7.865, 11.01], [4.199, 4.685, 11.456], [10.174, 5.863, 10.517], [10.448, 8.305, 8.995], [4.667, 0.877, 9.813], [9.036, 8.795, 12.569], [1.365, 6.654, 7.642], [8.922, 6.267, 8.073], [8.258, 7.658, 10.296], [2.3, 7.849, 9.928], [2.509, 8.99, 6.02], [9.548, 1.14, 13.004], [2.26, 10.498, 5.494], [3.374, 1.276, 10.608], [4.19, 7.248, 8.29], [8.236, 1.189, 9.197], [9.948, 6.637, 5.727], [6.011, 10.142, 7.661], [7.526, 5.428, 6.033], [3.747, 7.121, 9.852], [5.747, 3.474, 6.434], [6.514, 10.324, 13.43], [4.978, 2.168, 6.974], [8.763, 5.94, 15.051], [4.704, 5.777, 12.556], [4.911, 2.234, 8.617], [9.001, 5.64, 6.581], [6.623, 7.742, 12.494], [5.216, 6.1, 6.394], [1.629, 1.094, 7.918], [9.673, 5.105, 11.965], [0.963, 3.523, 8.081], [5.068, 7.393, 12.513], [9.472, 6.969, 9.46], [6.044, 1.06, 12.491], [3.192, 1.908, 12.176], [8.131, 7.615, 11.95], [3.606, 5.548, 10.207], [3.189, 3.563, 11.992], [2.041, 1.114, 12.858], [6.573, 4.87, 8.487], [2.074, 9.091, 7.572], [7.175, 2.214, 12.51], [5.879, 0.682, 10.852], [8.43, 6.064, 12.329], [4.628, 1.653, 12.925], [8.705, 2.062, 11.996], [6.244, 4.941, 6.88], [4.938, 7.596, 6.922], [1.471, 7.997, 8.568], [6.199, 8.6, 7.194], [1.042, 6.544, 6.043], [1.518, 5.007, 5.76], [0.704, 3.779, 6.479], [9.681, 8.755, 18.599], [6.388, 10.226, 16.972], [6.349, 6.53, 20.923], [9.849, 4.007, 20.733], [6.491, 3.874, 18.555], [8.099, 5.414, 21.215], [8.095, 9.294, 22.669], [0.109, 4.763, 16.375], [6.349, 4.005, 20.731], [8.219, 5.083, 19.028], [2.849, 6.529, 20.925], [2.837, 2.19, 17.111], [4.598, 5.415, 21.215], [1.097, 0.167, 21.201], [8.102, 6.855, 22.735], [6.377, 2.325, 17.044], [9.848, 1.286, 20.915], [2.888, 7.604, 16.929], [7.981, 10.366, 19.084], [9.862, 10.233, 17.341], [4.659, 5.202, 19.099], [4.596, 9.294, 22.673], [4.599, 6.854, 22.738], [9.22, 3.563, 11.643], [6.346, 9.258, 20.72], [4.597, 4.041, 22.684], [9.849, 6.532, 20.913], [4.597, 1.599, 22.73], [9.849, 9.26, 20.718], [6.35, 8.004, 22.306], [4.548, 6.369, 17.44], [4.518, 10.491, 18.927], [2.849, 9.255, 20.719], [7.809, 6.912, 16.46], [9.862, 3.811, 18.526], [1.097, 2.65, 18.922], [2.399, 10.158, 16.941], [1.098, 5.415, 21.214], [9.849, 8.002, 22.3], [1.099, 4.041, 22.686], [1.098, 1.598, 22.732], [2.97, 5.092, 17.137], [2.849, 8.004, 22.306], [2.848, 1.281, 20.914], [1.078, 7.9, 18.746], [4.657, 1.256, 17.3], [9.849, 2.748, 22.313], [6.348, 2.747, 22.311], [8.133, 2.628, 18.823], [1.04, 1.117, 17.55], [8.097, 4.04, 22.688], [1.015, 5.171, 18.976], [2.847, 4.005, 20.73], [7.729, 7.878, 18.341], [4.61, 7.908, 18.77], [4.597, 0.165, 21.199], [1.094, 6.853, 22.735], [6.348, 1.282, 20.917], [8.164, 1.144, 17.37], [2.87, 3.692, 18.605], [8.098, 1.598, 22.734], [2.752, 9.023, 18.549], [1.225, 10.45, 19.163], [4.663, 2.722, 18.784], [9.735, 7.223, 17.215], [1.097, 9.293, 22.672], [1.196, 6.386, 17.25], [8.098, 0.168, 21.2], [5.728, 7.718, 16.213], [6.386, 5.404, 17.076], [6.249, 9.128, 18.664], [2.848, 2.747, 22.309], [8.303, 0.825, 15.357], [5.828, 9.315, 15.059], [0.208, 9.739, 14.675], [0.974, 6.759, 15.159], [0.563, 0.202, 11.549], [4.495, 8.232, 13.787], [2.287, 8.847, 15.041], [4.519, 0.012, 15.43], [9.882, 2.271, 17.106], [9.028, 10.066, 14.235], [7.813, 8.685, 15.192]]}, "structure_after_r2SCAN": {"cell_angstrom": [10.5, 10.5, 28.0], "elements": "O O Si O Si O O O O O Si Si O O O O O O O Si O O Si O O O O O Si O O O O Si O Si O Si O O Si O O O Si O O O Si O Si Si Si Si Si O O O O O O O O O Si Si Si Si O Si O Si Hf O O O Hf Hf O O O O O O Hf Hf O O O O O O O O O O O O O O O Hf Hf O O Hf Hf O O Hf Hf O O O Hf O O Hf Hf Hf O Hf O O O O O Hf O O Hf Hf O Hf O O O O Hf Hf O O Hf Hf O Nb O O Ca O Ca O O Nb O", "tags": "00010011011110000011101100110101000001010110010010111111110011111000000011221221212122212111122122222211211112222122112211212112221121111212111211111111111", "positions_angstrom": [[3.497, 2.172, 6.36], [4.709, 10.22, 8.687], [0.591, 2.062, 8.722], [7.418, 2.612, 9.24], [2.102, 1.363, 6.37], [1.678, 7.81, 5.262], [0.794, 1.864, 10.27], [0.054, 4.886, 13.1], [9.574, 1.588, 8.378], [8.67, 0.884, 10.705], [6.19, 3.56, 9.382], [10.229, 5.62, 14.551], [5.47, 3.905, 10.736], [1.025, 2.388, 5.704], [9.637, 4.157, 6.453], [4.038, 8.484, 5.914], [7.383, 0.137, 8.329], [5.687, 0.768, 6.52], [4.638, 7.865, 10.972], [4.184, 4.706, 11.441], [10.246, 5.866, 10.37], [10.448, 8.305, 8.995], [4.644, 0.922, 9.75], [9.109, 8.792, 12.5], [1.365, 6.654, 7.642], [8.922, 6.267, 8.073], [8.268, 7.684, 10.246], [2.311, 7.872, 9.924], [2.509, 8.99, 6.02], [9.71, 1.223, 12.941], [2.26, 10.498, 5.494], [3.38, 1.265, 10.608], [4.19, 7.248, 8.29], [8.236, 1.189, 9.197], [9.948, 6.637, 5.727], [6.011, 10.142, 7.661], [7.526, 5.428, 6.033], [3.752, 7.132, 9.849], [5.747, 3.474, 6.434], [6.45, 10.223, 12.907], [4.978, 2.168, 6.974], [8.647, 5.909, 14.783], [4.708, 5.786, 12.535], [4.911, 2.234, 8.617], [9.001, 5.64, 6.581], [6.704, 7.642, 12.468], [5.216, 6.1, 6.394], [1.629, 1.094, 7.918], [9.698, 5.04, 11.729], [0.963, 3.523, 8.081], [5.138, 7.384, 12.472], [9.48, 6.996, 9.422], [6.147, 1.172, 12.287], [3.296, 1.953, 12.152], [8.199, 7.599, 11.899], [3.583, 5.561, 10.194], [3.145, 3.588, 11.943], [2.3, 1.037, 12.938], [6.573, 4.87, 8.487], [2.074, 9.091, 7.572], [7.305, 2.275, 12.412], [5.946, 0.882, 10.661], [8.492, 6.02, 12.145], [4.796, 1.878, 12.773], [8.825, 2.054, 11.903], [6.244, 4.941, 6.88], [4.938, 7.596, 6.922], [1.471, 7.997, 8.568], [6.199, 8.6, 7.194], [1.042, 6.544, 6.043], [1.518, 5.007, 5.76], [0.704, 3.779, 6.479], [9.698, 9.122, 17.934], [6.376, 10.469, 16.51], [6.254, 6.849, 20.235], [9.754, 4.326, 20.045], [6.278, 4.047, 17.847], [8.003, 5.734, 20.527], [7.999, 9.613, 21.981], [0.096, 4.88, 16.001], [6.254, 4.325, 20.043], [8.14, 5.463, 17.982], [2.753, 6.848, 20.237], [2.713, 2.58, 16.38], [4.503, 5.735, 20.527], [1.002, 0.486, 20.513], [8.006, 7.174, 22.047], [6.22, 2.52, 16.401], [9.752, 1.606, 20.227], [2.85, 7.977, 16.283], [8.043, 10.673, 18.391], [9.789, 10.362, 16.307], [4.514, 5.451, 18.435], [4.501, 9.614, 21.985], [4.503, 7.173, 22.05], [9.256, 3.525, 11.343], [6.25, 9.577, 20.032], [4.501, 4.36, 21.996], [9.753, 6.852, 20.225], [4.501, 1.918, 22.042], [9.753, 9.58, 20.03], [6.254, 8.324, 21.618], [4.439, 6.658, 16.812], [4.469, 10.73, 18.314], [2.753, 9.575, 20.031], [7.815, 6.817, 16.346], [9.789, 4.052, 17.83], [1.004, 2.899, 18.219], [2.586, 10.622, 16.414], [1.002, 5.734, 20.526], [9.753, 8.322, 21.612], [1.004, 4.36, 21.998], [1.002, 1.918, 22.044], [2.874, 5.415, 16.455], [2.753, 8.323, 21.618], [2.752, 1.601, 20.226], [1.076, 8.205, 18.153], [4.43, 1.468, 16.677], [9.753, 3.068, 21.625], [6.252, 3.067, 21.624], [8.011, 2.966, 18.156], [0.986, 1.449, 16.815], [8.002, 4.36, 22.0], [0.984, 5.445, 18.356], [2.751, 4.324, 20.042], [7.81, 8.149, 18.02], [4.468, 8.123, 18.265], [4.501, 0.485, 20.511], [0.998, 7.173, 22.047], [6.252, 1.601, 20.229], [7.985, 1.413, 16.74], [2.741, 4.032, 17.922], [8.002, 1.918, 22.046], [2.734, 9.301, 17.936], [0.945, 10.713, 18.391], [4.494, 2.962, 18.132], [9.738, 7.474, 16.734], [1.001, 9.613, 21.984], [1.164, 6.724, 16.646], [8.002, 0.488, 20.512], [5.896, 8.042, 16.101], [6.103, 5.494, 16.393], [6.177, 9.228, 18.031], [2.753, 3.067, 21.621], [7.923, 0.771, 14.774], [6.112, 9.569, 14.723], [0.555, 9.798, 14.075], [0.785, 6.839, 14.643], [0.685, 0.155, 11.648], [4.619, 8.272, 13.714], [2.729, 9.533, 14.419], [4.67, 0.238, 14.882], [9.747, 2.45, 16.421], [9.258, 10.003, 14.198], [7.959, 8.7, 14.932]]}, "run_times": ["melt and quench of 2 cells with the learned potential PET-MAD, 64 runs (155 atoms): 2,238 to 5,243 s each on 4 vCPUs (AMD EPYC, Intel Xeon).", "r²SCAN relaxation, 128 runs (155 atoms): 98 to 640 s each on 16 vCPUs (AMD EPYC, Intel Xeon).", "HSE06 single point, 4 runs (155 atoms): 400 to 647 s each on 16 vCPUs (AMD EPYC)."]}